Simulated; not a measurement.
{"material": "amorphous SiO₂/largely crystalline HfO₂ with an oxide layer of Ag, at 10.9×10¹⁴ cations/cm²", "family": "thinner and thicker dipole layers between amorphous silica and largely crystalline hafnia", "design": {"dopant": "Ag", "codopant": null, "share": 50, "cations": 12}, "added_cations_1e14_per_cm2": {"Ag": 10.88}, "method": "Learned potentials made this structure. NEP89 quenched the two films, and PET-MAD relaxed them, and then, with every mass set to 25 u, melted the middle of the stack at 5000 K, held it at 3200 K for 4.5 ps, cooled it to 1400 K in 9 ps and then to 100 K, and relaxed it. r²SCAN at 500 eV (PAW, Γ point, dipole correction) then relaxed it for up to 12 steps, towards 0.12 eV/Å. Atoms tagged 0 stayed where the potentials put them, and those tagged 2 moved as one body. The undoped stacks' and crystalline oxides' values were calculated beforehand in the DFT code, with the same PAW files. A threshold shift is the vacuum step of a blank, which is the same stack with a layer of HfO₂, less this stack's. The blank's layer has as many cations as this one. What HSE06 adds to the blank is taken from a blank with eight. No cell was tested for whether bonds still join the silica to the hafnia.", "check_against_measurements": "At this dose the method failed its check. With La, Al and Y, mean shifts from the blank were 0.37 V off, where predicting no shift gives 0.29, though the three came out in the measured order. From the stack with no layer, which wasn't the check's zero, they were 0.20 V off. The measured values were interpolated or scaled from other doses, and the other elements and quantities are unchecked at this one. No measured shift was compared for Ag.", "limits": "There is no silicon channel, gate metal or fixed charge, and the layer was put at the interface by hand. The potentials have no explicit long-range electrostatics. PET-MAD's energies favour large dipoles more than r²SCAN's do, so it probably exaggerates differences between layers. The slab's free faces can set its gap. The melt's height is fixed by an assumed volume for each oxide, which the added thickness mostly repeats.", "note": "This is one small glass. Its step scatters from glass to glass by 0.6 to 1.2 V, depending on the layer, so only the mean of many is a prediction. A state's shares are as the DFT code divides it among the atoms, and another division would give other shares.", "zero_of_the_shifts": "The blank only adds HfO₂ to HfO₂, which should shift nothing, yet its vacuum step lies 0.41 ± 0.05 V from that of the stack with no layer, for an unknown cause. So the zero of these shifts is unsure by about that much, and those from the blank were mostly more negative than the measured ones.", "threshold_shift_of_all_cells_V": {"mean": -1.134, "standard_error": 0.082, "cells": 111, "mean_from_the_stack_with_no_layer": -0.73}, "r2SCAN": {"vacuum_step_hafnia_less_silica_eV": -1.498, "slab_gap_eV": 1.623, "highest_filled_state_shares": {"Si": 0.01, "O": 0.41, "Hf": 0.02, "Ag": 0.56}, "lowest_empty_state_shares": {"Si": 0.02, "O": 0.36, "Hf": 0.03, "Ag": 0.59}, "threshold_shift_V": -1.063, "largest_force_left_eV_per_angstrom": 0.065, "dopants": {"Ag": {"effective_coordination_number": 3.12, "oxygen_bond_angstrom": 2.313, "share_of_its_oxygens_on_Si": 0.39, "share_of_its_oxygens_on_Hf": 0.61}}, "Si_O_Si_bridges": 43, "oxygens_on_one_Si": 10, "O_O_bonds": 0}, "structure_from_the_learned_potentials": {"cell_angstrom": [10.5, 10.5, 29.0], "elements": "Si O O O O O Si Si Si O O Si O O O O Si O Si O O Si Si O O O Si O O Si O O Si Si O Si O Si O O Si Si Si O O O O O Si O O O O O O O O O Si O O O Si O Si O Si O O O Si O Hf Hf Hf O O O O O O O O O O O O Hf Hf Hf O O Hf Hf Hf O Hf Hf O Hf Hf O O O O O Hf O O O Hf Hf O Hf O O O Hf O Hf O O O O O O O O Hf O O O O O O Hf Hf Hf O Hf O O O O Ag O Ag Ag O O Ag Ag Ag Ag Ag Ag O Ag Ag O Ag O", "tags": "111000101110100101011000000101000111100011001001010100101011011010010101222211222112211111121122212121211122111121112212211112222212212122211122111111111111111111", "positions_angstrom": [[9.386, 5.828, 10.861], [9.058, 4.974, 9.551], [2.186, 9.14, 11.247], [1.648, 9.165, 5.4], [3.771, 7.743, 5.022], [7.476, 1.032, 5.663], [4.928, 8.43, 16.611], [8.667, 5.42, 8.076], [6.636, 5.289, 11.465], [2.096, 1.39, 11.687], [6.413, 4.036, 10.431], [5.131, 8.196, 5.809], [1.47, 7.921, 17.673], [7.151, 5.95, 7.956], [3.136, 3.356, 6.965], [2.213, 9.763, 13.944], [9.757, 3.975, 6.053], [8.274, 5.275, 11.959], [4.71, 3.02, 6.937], [4.433, 2.412, 11.055], [1.799, 4.258, 9.222], [0.182, 9.459, 6.016], [2.316, 7.725, 5.718], [6.136, 0.165, 7.685], [9.752, 8.157, 5.678], [8.655, 4.036, 7.242], [6.038, 0.501, 6.125], [4.135, 8.458, 12.32], [9.465, 2.635, 5.248], [1.225, 4.169, 10.753], [4.958, 1.707, 5.999], [1.26, 6.576, 5.299], [10.224, 6.617, 5.863], [3.72, 8.838, 10.721], [3.68, 2.513, 13.636], [5.635, 2.666, 10.007], [7.859, 8.587, 12.384], [5.891, 5.716, 6.967], [1.317, 1.88, 8.266], [0.708, 3.971, 6.77], [6.132, 10.37, 9.309], [3.203, 2.516, 12.098], [0.189, 0.71, 8.425], [9.818, 6.382, 7.435], [9.11, 7.39, 10.504], [0.458, 9.828, 7.591], [9.933, 0.17, 5.3], [6.526, 1.294, 10.014], [9.016, 1.282, 6.016], [6.141, 7.591, 15.931], [6.062, 6.858, 5.793], [0.076, 0.472, 10.016], [9.345, 1.273, 7.637], [4.539, 5.926, 7.858], [3.641, 7.574, 9.71], [2.402, 7.455, 7.328], [0.2, 2.927, 10.931], [9.585, 5.311, 5.125], [0.494, 1.358, 11.333], [2.463, 3.985, 11.802], [4.741, 8.423, 7.379], [4.671, 9.934, 9.992], [2.484, 8.653, 12.827], [5.104, 2.772, 8.481], [7.632, 8.065, 10.883], [5.697, 9.625, 5.302], [1.774, 3.389, 7.836], [10.118, 0.873, 12.586], [5.662, 4.224, 6.367], [6.566, 6.789, 10.779], [3.788, 7.325, 8.135], [7.168, 9.194, 9.785], [4.471, 4.578, 23.538], [7.971, 9.831, 23.557], [6.221, 1.914, 22.442], [7.971, 0.799, 22.164], [2.8, 7.588, 20.22], [7.343, 0.434, 14.331], [6.222, 8.536, 23.926], [4.472, 3.325, 21.954], [7.975, 8.58, 21.971], [6.527, 9.682, 19.553], [1.742, 7.285, 13.281], [6.219, 5.726, 23.971], [6.218, 0.48, 23.978], [3.013, 5.115, 16.318], [6.153, 1.882, 20.3], [2.74, 6.133, 17.973], [4.63, 8.545, 19.866], [9.262, 0.443, 14.331], [6.196, 7.226, 20.344], [4.471, 0.798, 22.156], [1.012, 8.349, 19.674], [0.717, 3.532, 19.64], [4.47, 9.833, 23.554], [0.97, 0.799, 22.157], [0.971, 4.58, 23.544], [7.905, 2.955, 19.749], [4.473, 8.578, 21.97], [5.876, 0.738, 18.397], [7.969, 4.578, 23.542], [3.806, 5.059, 19.194], [2.721, 0.482, 23.974], [4.402, 2.165, 18.204], [1.142, 10.23, 19.371], [1.139, 5.413, 18.988], [2.722, 7.168, 22.451], [9.717, 3.286, 23.917], [9.747, 2.244, 20.379], [7.169, 4.013, 15.992], [4.636, 3.443, 19.81], [1.76, 9.249, 15.853], [9.724, 8.539, 23.927], [7.833, 8.192, 19.792], [7.569, 1.864, 18.035], [2.278, 0.38, 16.693], [7.972, 6.054, 22.158], [9.72, 1.917, 22.446], [3.556, 8.313, 15.773], [9.722, 7.17, 22.452], [2.723, 5.727, 23.972], [8.185, 7.699, 17.983], [1.234, 2.566, 18.051], [9.745, 7.61, 20.301], [4.025, 10.32, 19.289], [2.722, 3.287, 23.909], [0.966, 3.326, 21.96], [9.722, 0.482, 23.978], [2.721, 1.916, 22.44], [7.97, 3.327, 21.957], [9.998, 4.745, 15.818], [9.721, 5.727, 23.972], [0.972, 6.051, 22.158], [2.643, 2.397, 20.258], [0.971, 8.577, 21.97], [8.853, 3.311, 16.661], [0.971, 9.833, 23.553], [6.222, 7.169, 22.45], [6.22, 3.284, 23.911], [2.458, 1.041, 18.611], [9.288, 3.952, 18.581], [6.452, 4.313, 19.464], [4.472, 6.052, 22.153], [2.721, 8.539, 23.924], [5.57, 1.589, 14.125], [0.425, 5.513, 11.232], [5.062, 4.336, 16.156], [3.397, 5.118, 13.881], [5.676, 5.114, 12.722], [5.454, 9.934, 16.931], [0.789, 5.946, 14.663], [2.556, 2.702, 15.766], [6.846, 5.801, 17.795], [8.408, 5.388, 14.324], [5.962, 9.366, 13.466], [9.864, 7.911, 13.164], [9.622, 1.877, 15.554], [9.878, 6.328, 17.454], [5.847, 6.472, 14.243], [10.215, 9.375, 15.255], [8.342, 8.177, 15.722], [4.484, 7.625, 18.029]]}, "structure_after_r2SCAN": {"cell_angstrom": [10.5, 10.5, 29.0], "elements": "Si O O O O O Si Si Si O O Si O O O O Si O Si O O Si Si O O O Si O O Si O O Si Si O Si O Si O O Si Si Si O O O O O Si O O O O O O O O O Si O O O Si O Si O Si O O O Si O Hf Hf Hf O O O O O O O O O O O O Hf Hf Hf O O Hf Hf Hf O Hf Hf O Hf Hf O O O O O Hf O O O Hf Hf O Hf O O O Hf O Hf O O O O O O O O Hf O O O O O O Hf Hf Hf O Hf O O O O Ag O Ag Ag O O Ag Ag Ag Ag Ag Ag O Ag Ag O Ag O", "tags": "111000101110100101011000000101000111100011001001010100101011011010010101222211222112211111121122212121211122111121112212211112222212212122211122111111111111111111", "positions_angstrom": [[9.359, 5.892, 10.838], [9.054, 4.999, 9.551], [2.175, 9.373, 10.999], [1.648, 9.165, 5.4], [3.771, 7.743, 5.022], [7.476, 1.032, 5.663], [5.023, 9.038, 16.238], [8.667, 5.42, 8.076], [6.621, 5.349, 11.44], [2.075, 1.552, 11.596], [6.416, 4.083, 10.421], [5.131, 8.196, 5.809], [1.613, 8.502, 17.36], [7.151, 5.95, 7.956], [3.136, 3.356, 6.965], [2.116, 10.146, 13.652], [9.757, 3.975, 6.053], [8.252, 5.357, 11.937], [4.71, 3.02, 6.937], [4.441, 2.489, 11.064], [1.799, 4.325, 9.171], [0.182, 9.459, 6.016], [2.316, 7.725, 5.718], [6.136, 0.165, 7.685], [9.752, 8.157, 5.678], [8.655, 4.036, 7.242], [6.038, 0.501, 6.125], [4.065, 8.694, 12.214], [9.465, 2.635, 5.248], [1.208, 4.285, 10.692], [4.958, 1.707, 5.999], [1.26, 6.576, 5.299], [10.224, 6.617, 5.863], [3.706, 8.964, 10.592], [3.575, 2.709, 13.612], [5.64, 2.711, 10.009], [7.755, 8.661, 12.326], [5.891, 5.716, 6.967], [1.317, 1.88, 8.266], [0.708, 3.971, 6.77], [6.146, 10.438, 9.29], [3.177, 2.661, 12.059], [0.189, 0.71, 8.425], [9.818, 6.382, 7.435], [9.066, 7.448, 10.466], [0.458, 9.828, 7.591], [9.933, 0.17, 5.3], [6.543, 1.344, 10.026], [9.016, 1.282, 6.016], [6.209, 8.178, 15.542], [6.062, 6.858, 5.793], [0.043, 0.524, 10.008], [9.345, 1.273, 7.637], [4.539, 5.926, 7.858], [3.661, 7.616, 9.703], [2.402, 7.455, 7.328], [0.168, 3.052, 10.848], [9.585, 5.311, 5.125], [0.481, 1.496, 11.25], [2.461, 4.128, 11.721], [4.741, 8.423, 7.379], [4.656, 10.041, 9.872], [2.41, 8.989, 12.609], [5.104, 2.772, 8.481], [7.582, 8.104, 10.83], [5.697, 9.625, 5.302], [1.774, 3.389, 7.836], [10.082, 1.026, 12.479], [5.662, 4.224, 6.367], [6.536, 6.828, 10.711], [3.788, 7.325, 8.135], [7.151, 9.239, 9.739], [4.666, 5.233, 23.16], [8.166, 10.486, 23.178], [6.416, 2.569, 22.063], [8.166, 1.454, 21.786], [2.998, 8.226, 19.866], [7.314, 0.788, 14.189], [6.418, 9.191, 23.547], [4.667, 3.98, 21.575], [8.17, 9.235, 21.593], [6.744, 10.284, 19.1], [1.587, 7.665, 12.998], [6.414, 6.381, 23.592], [6.413, 1.135, 23.599], [3.193, 5.704, 15.999], [6.33, 2.49, 19.915], [2.911, 6.733, 17.61], [4.824, 9.182, 19.493], [9.238, 0.803, 14.226], [6.376, 7.873, 19.974], [4.666, 1.453, 21.778], [1.214, 8.997, 19.343], [0.903, 4.138, 19.281], [4.666, 10.488, 23.175], [1.166, 1.454, 21.779], [1.166, 5.235, 23.165], [8.082, 3.582, 19.409], [4.669, 9.233, 21.591], [6.047, 1.355, 18.009], [8.165, 5.233, 23.163], [4.002, 5.695, 18.843], [2.916, 1.137, 23.596], [4.603, 2.821, 17.79], [1.374, 10.865, 19.026], [1.308, 5.988, 18.592], [2.918, 7.823, 22.072], [9.913, 3.941, 23.538], [9.929, 2.852, 20.012], [7.402, 4.548, 15.64], [4.812, 4.073, 19.435], [1.824, 9.796, 15.622], [9.919, 9.194, 23.548], [8.026, 8.794, 19.402], [7.771, 2.46, 17.678], [2.406, 0.949, 16.359], [8.167, 6.709, 21.78], [9.916, 2.572, 22.067], [3.64, 8.906, 15.426], [9.918, 7.824, 22.073], [2.918, 6.382, 23.593], [8.35, 8.13, 17.654], [1.363, 3.139, 17.693], [9.943, 8.258, 19.928], [4.253, 10.985, 18.936], [2.918, 3.942, 23.531], [1.162, 3.981, 21.581], [9.917, 1.137, 23.6], [2.916, 2.57, 22.061], [8.166, 3.982, 21.578], [10.425, 4.981, 15.57], [9.916, 6.382, 23.593], [1.168, 6.706, 21.779], [2.833, 3.044, 19.868], [1.167, 9.232, 21.591], [9.02, 3.778, 16.379], [1.166, 10.488, 23.174], [6.417, 7.824, 22.071], [6.415, 3.939, 23.532], [2.657, 1.665, 18.212], [9.441, 4.577, 18.253], [6.632, 4.937, 19.136], [4.668, 6.706, 21.774], [2.916, 9.194, 23.545], [5.485, 1.872, 14.116], [0.411, 5.623, 11.186], [5.179, 4.578, 15.86], [3.431, 5.377, 13.681], [5.637, 5.241, 12.682], [5.562, 10.542, 16.556], [0.867, 6.32, 14.375], [1.987, 3.446, 15.337], [6.855, 6.342, 17.34], [8.542, 6.023, 14.26], [5.907, 9.754, 13.249], [9.849, 8.293, 12.947], [9.733, 2.3, 15.296], [10.0, 6.79, 16.982], [5.856, 6.801, 14.039], [10.265, 9.84, 15.178], [8.383, 8.66, 15.414], [4.623, 8.261, 17.673]]}, "run_times": ["melt and quench of 2 cells with the learned potential PET-MAD, 64 runs (162 atoms): 2,714 to 6,648 s each on 4 vCPUs (AMD EPYC, Intel Xeon).", "r²SCAN relaxation, 126 runs (162 atoms): 126 to 1,139 s each on 16 vCPUs (AMD EPYC, Intel Xeon).", "HSE06 single point, 3 runs (162 atoms): 479 to 527 s each on 16 vCPUs (AMD EPYC)."]}